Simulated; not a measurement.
{"series": "Binding of HO₂⁻, to give Ni(II) with n × peroxide, at a net charge of +2 − n", "what_changes": "the number of ligands, n", "about": "These values are gathered from the members' own records, and the series may have further members that aren't given here. A pair of members is compared in the methods that have both. The methods disagree on it if two put it in opposite orders, each by more than any stated margin, and it's otherwise too close to tell if one is within that margin. Signs are counted likewise. A percentage is null where the mean size is within the margin. Agreement between methods doesn't show that they're right.", "quantities": [{"quantity": "log₁₀ K of binding, with 12 outer waters", "methods_and_checks": ["Single points in def2-TZVPD and SMD water, with any CCSD(T) in a local approximation (DLPNO) and near its basis limit, on B3LYP-D4's structures and vibrations of the lowest forms that a learned potential proposed, at 25 °C. Any CCSD(T) has ωB97M-V's outer waters. All methods share their arrangements, which scatter by about 6 kJ/mol a solute, so small differences between members may be chance. Against 553 binding constants that were measured, or follow from measured constants, ωB97M-V's values with 12 outer waters were 2.5 powers of ten off on average (50% of their mean size), with a mean error of +1.8. The other methods' average misses were: PBE0-D3(BJ) 3.3, r²SCAN-D4 2.9, CCSD(T) 2.5 (on 131). Between like-charged cases that differ only in the ion or the ligand, the 2741 changes were off by 67% of their measured mean size, and 92% of the 1754 of a power of ten or more had the right sign. Within one oxidation state, the 2708 changes were off by 67% of their measured mean size, and 92% of the 1736 of a power of ten or more had the right sign. The check of ωB97M-V, whose marks were 2 powers of ten, 50% and 85%, was missed."], "members": [{"member": "n = 1", "note": "[Ni(H₂O)₆]²⁺ + HO₂⁻ ⇌ [Ni(HO₂)(H₂O)₅]⁺ + H₂O.", "ωB97M-V": 5.6, "PBE0-D3(BJ)": 5.6, "r²SCAN-D4": 5.8}, {"member": "n = 2", "note": "[Ni(HO₂)(H₂O)₅]⁺ + HO₂⁻ ⇌ [Ni(HO₂)₂(H₂O)₄] + H₂O.", "ωB97M-V": 2.2, "PBE0-D3(BJ)": 2.7, "r²SCAN-D4": 2.5}, {"member": "n = 3", "note": "[Ni(HO₂)₂(H₂O)₄] + HO₂⁻ ⇌ [Ni(HO₂)₃(H₂O)₃]⁻ + H₂O.", "ωB97M-V": 2.9, "PBE0-D3(BJ)": 1.5, "r²SCAN-D4": 2.7}], "agreement": {"margin": 0.5, "all methods": {"on_each_member's_sign": {"agree": 3, "disagree": 0}, "on_each_pair's_order": {"agree": 2, "disagree": 1}}, "PBE0-D3(BJ) against ωB97M-V": {"on_each_member's_sign": {"agree": 3, "disagree": 0}, "on_each_pair's_order": {"agree": 2, "disagree": 1}, "mean_difference": -0.3, "mean_absolute_difference_as_percent_of_the_mean_size": 17.8, "mean_absolute_difference_in_changes_between_members_as_percent_of_their_mean_size": 55.9}, "r²SCAN-D4 against ωB97M-V": {"on_each_member's_sign": {"agree": 3, "disagree": 0}, "on_each_pair's_order": {"agree": 2, "disagree": 0, "too_close_to_tell": 1}, "mean_difference": 0.1, "mean_absolute_difference_as_percent_of_the_mean_size": 6.5, "mean_absolute_difference_in_changes_between_members_as_percent_of_their_mean_size": 14.7}}}, {"quantity": "log₁₀ K of binding, with no outer waters", "methods_and_checks": ["Single points in def2-TZVPD and SMD water, with any CCSD(T) in a local approximation (DLPNO) and near its basis limit, on B3LYP-D4's structures and vibrations of the lowest forms that a learned potential proposed, at 25 °C. Each species' form was chosen by ωB97M-V, allowing for outer waters, and so needn't be its lowest without them, or in another method. Against 553 binding constants that were measured, or follow from measured constants, ωB97M-V's values with no outer waters were 9.3 powers of ten off on average (185% of their mean size), with a mean error of +9.3. The other methods' average misses were: PBE0-D3(BJ) 10.0, r²SCAN-D4 10.1, LC-ωPBE-D3(BJ) 10.4, CCSD(T) 9.1 (on 188). Between like-charged cases that differ only in the ion or the ligand, the 2741 changes were off by 121% of their measured mean size, and 93% of the 1754 of a power of ten or more had the right sign. Within one oxidation state, the 2708 changes were off by 120% of their measured mean size, and 93% of the 1736 of a power of ten or more had the right sign. The check of ωB97M-V, whose marks were 2 powers of ten, 50% and 85%, was missed."], "members": [{"member": "n = 1", "note": "[Ni(H₂O)₆]²⁺ + HO₂⁻ ⇌ [Ni(HO₂)(H₂O)₅]⁺ + H₂O.", "ωB97M-V": 11.0, "PBE0-D3(BJ)": 11.5, "r²SCAN-D4": 13.2, "LC-ωPBE-D3(BJ)": 11.1}, {"member": "n = 2", "note": "[Ni(HO₂)(H₂O)₅]⁺ + HO₂⁻ ⇌ [Ni(HO₂)₂(H₂O)₄] + H₂O.", "ωB97M-V": 7.5, "PBE0-D3(BJ)": 7.8, "r²SCAN-D4": 9.0, "LC-ωPBE-D3(BJ)": 7.3}, {"member": "n = 3", "note": "[Ni(HO₂)₂(H₂O)₄] + HO₂⁻ ⇌ [Ni(HO₂)₃(H₂O)₃]⁻ + H₂O.", "ωB97M-V": 8.2, "PBE0-D3(BJ)": 8.9, "r²SCAN-D4": 10.9, "LC-ωPBE-D3(BJ)": 8.5}], "agreement": {"margin": 0.5, "all methods": {"on_each_member's_sign": {"agree": 3, "disagree": 0}, "on_each_pair's_order": {"agree": 3, "disagree": 0}}, "PBE0-D3(BJ) against ωB97M-V": {"on_each_member's_sign": {"agree": 3, "disagree": 0}, "on_each_pair's_order": {"agree": 3, "disagree": 0}, "mean_difference": 0.5, "mean_absolute_difference_as_percent_of_the_mean_size": 5.6, "mean_absolute_difference_in_changes_between_members_as_percent_of_their_mean_size": 11.4}, "r²SCAN-D4 against ωB97M-V": {"on_each_member's_sign": {"agree": 3, "disagree": 0}, "on_each_pair's_order": {"agree": 3, "disagree": 0}, "mean_difference": 2.13, "mean_absolute_difference_as_percent_of_the_mean_size": 24.0, "mean_absolute_difference_in_changes_between_members_as_percent_of_their_mean_size": 34.3}, "LC-ωPBE-D3(BJ) against ωB97M-V": {"on_each_member's_sign": {"agree": 3, "disagree": 0}, "on_each_pair's_order": {"agree": 3, "disagree": 0}, "mean_difference": 0.0667, "mean_absolute_difference_as_percent_of_the_mean_size": 2.2, "mean_absolute_difference_in_changes_between_members_as_percent_of_their_mean_size": 14.3}}}, {"quantity": "the product's shortest bond from the centre to that ligand, in Å", "methods_and_checks": ["B3LYP-D4 in C-PCM water, with no outer waters. Each species' form was chosen by ωB97M-V, allowing for outer waters, and so needn't be its lowest without them, or in another method."], "members": [{"member": "n = 1", "note": "In [Ni(HO₂)(H₂O)₅]⁺.", "B3LYP-D4": 1.998}, {"member": "n = 2", "note": "In [Ni(HO₂)₂(H₂O)₄].", "B3LYP-D4": 2.02}, {"member": "n = 3", "note": "In [Ni(HO₂)₃(H₂O)₃]⁻.", "B3LYP-D4": 2.039}]}]}